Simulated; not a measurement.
{"formula": "ZnZr4S8", "space_group": "R-3m", "property": "Bader charges", "method": {"name": "r²SCAN, with Bader's analysis of the density", "program": "our DFT code", "known_error": "In our tests on over 100 crystals, our DFT code's and VASP's mean charges of an element differed by 0.01 e in the median, and by about 0.3 e at most, in perchlorates, where our DFT code's match a calculation with all the electrons."}, "notes": ["Sites are numbered by element in the order of the structure's list, and are given only where an element's atoms differ by 0.05 e or more.", "A Bader charge is not an oxidation state: in a salt it's usually smaller, and in an alloy it also counts how the atoms share the space.", "Our own script averages the atoms' charges, and gives any maximum of the density on a bond between two like atoms of a non-metal or metalloid to those atoms.", "Electrons between the atoms, as in an electride, count as an atom's unless the density has a maximum there."], "structure": {"cell": {"a": 7.248, "c": 18.587}, "sites": [["Zn", "3a", 0, 0, 0], ["Zr", "3b", 0, 0, 0.5], ["Zr", "9d", 0.5, 0, 0.5], ["S", "6c", 0, 0, 0.2458], ["S", "18h", 0.1643, 0.8357, 0.0844]], "relaxed_in": "r²SCAN", "starting_structure": "a calculated one from the Alexandria database"}, "values": {"mean_charges_e": {"Zn": 1.02, "Zr": 2.07, "S": -1.16}, "charges_of_unlike_sites_e": {"Zr1": 2.01, "Zr2": 2.09}, "mean_basin_volumes_Å3": {"Zn": 12.0, "Zr": 12.7, "S": 27.4}}, "ground_state": {"method": "r²SCAN", "program": "our DFT code", "energy_above_hull_meV_per_atom": 88, "magnetic_order": "none"}, "run_times": {"this_property": ["Our DFT code, r²SCAN single point with Bader charges (13 atoms, 7×7×7 k-mesh): 32 s on 4 vCPUs (AMD EPYC)."]}}